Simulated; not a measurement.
{"formula": "BeCN2", "space_group": "I-4m2", "property": "infrared spectrum", "method": {"name": "r²SCAN, from the harmonic vibrations at Γ and the Born charges", "program": "dft", "known_error": "In our tests of r²SCAN on 200 measured infrared and Raman lines of 41 crystals, half of the frequencies were within 1.6% and nine in ten within 7%, soft ones worst, but no intensity was compared with a measurement."}, "notes": ["By symmetry, the optical modes are A1, seen in Raman spectra alone; and 2B2 + 3E, seen in both Raman and infrared spectra.", "Only a few kinds of bond are examined in naming a mode's motion, so it may also stretch others.", "The lines are at their harmonic, transverse frequencies. Stability away from Γ wasn't calculated. Intensities are areas, averaged over directions and for a mole of the formula as it's written. A relative one has the largest as 100, and is null where symmetry forbids the line. Brackets give the direction of the field that is absorbed. Only the main shares of the kinetic energy are given.", "The remaining notes are on the crystal's structure and ground state.", "The gap in r²SCAN is typically 20 to 30% too narrow, by our tests."], "caution": "The crystal's structure or ground state is in some doubt; see the notes after the results.", "structure": {"cell": {"a": 2.97, "c": 8.571}, "sites": [["Be", "2a", 0, 0, 0], ["C", "2c", 0, 0.5, 0.25], ["N", "4f", 0, 0.5, 0.1076]], "relaxed_in": "r²SCAN", "starting_structure": "a calculated one from the Alexandria database"}, "values": {"infrared_active_lines": 5, "strongest_line_cm-1": 2151, "its_intensity_km_per_mol": 2485, "total_intensity_km_per_mol": 5028, "highest_polar_longitudinal_frequency_cm-1": 2307, "lines": [{"frequency_cm-1": 368, "symmetry": "E (⊥ c)", "relative_intensity": 0, "raman_active": true, "kinetic_energy": "N 95%", "motion": "turns CN₂ groups"}, {"frequency_cm-1": 536, "symmetry": "E (⊥ c)", "relative_intensity": 16, "raman_active": true, "kinetic_energy": "Be 57%, C 40%", "motion": "stretches Be–N"}, {"frequency_cm-1": 673, "symmetry": "B2 (∥ c)", "relative_intensity": 61, "raman_active": true, "kinetic_energy": "Be 81%, N 17%", "motion": "stretches Be–N"}, {"frequency_cm-1": 727, "symmetry": "E (⊥ c)", "relative_intensity": 25, "raman_active": true, "kinetic_energy": "N 45%, C 36%, Be 19%", "motion": "bends CN₂ groups"}, {"frequency_cm-1": 1376, "symmetry": "A1", "relative_intensity": null, "raman_active": true, "kinetic_energy": "N 100%", "motion": "stretches C–N symmetrically"}, {"frequency_cm-1": 2151, "symmetry": "B2 (∥ c)", "relative_intensity": 100, "raman_active": true, "kinetic_energy": "C 73%, N 26%", "motion": "stretches C–N antisymmetrically"}]}, "ground_state": {"method": "r²SCAN", "program": "dft", "energy_above_hull_meV_per_atom": 57, "magnetic_order": "none"}, "notes_on_the_results": {"notes": ["The Born charges, as means over directions and each element's atoms, are 2.18 for Be, 1.49 for C and −1.84 for N. A line's dipole needn't follow from the mean Born charges, since their principal values run from 1.82 to 2.90 for Be, from 0.18 to 4.13 for C and from −3.51 to −0.72 for N.", "The remaining notes are on the crystal's structure and ground state.", "The crystal lies 57 meV per atom above another structure of this formula, one from our own calculations in space group Cmc2_1."]}, "run_times": {"this_property": ["r²SCAN DFPT Γ-point phonons, permittivity and Born charges with their ground state (4 atoms, 243 k-points, further k-points of its own for the field's response): 11 s on 4 vCPUs (AMD EPYC)."]}}